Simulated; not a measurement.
{"formula": "YMgAl3", "space_group": "Cmcm", "property": "orbital make-up of the electronic states", "method": {"name": "r²SCAN, with Löwdin's projections of the states", "program": "our DFT code", "known_error": "In our tests on 61 crystals, our DFT code and VASP agreed within 0.05 eV on a centre and 1 point on a share nine times in ten, but another choice of orbitals often changes a share by 10 to 60% of itself, and typically moves a centre by 0.1 eV, or by 0.3 for an early metal's d and 0.7 for a metal's p."}, "notes": ["Our DFT code projects the states on free atoms' orbitals, made orthogonal by Löwdin's method, and our own script averages over energy, so counts and shares are approximate.", "A shell's centre is the mean energy of the middle 80% of its filled states, over all its element's atoms, and its marks are the means around their 10% and 90% points. Its count includes its share of the bonds, so a formally empty shell has one too.", "Energies are from the Fermi level, and states are counted down to −17 eV. A shell may have gaps between its marks, so its centre is a mean and needn't be a level. Weight in a distant band can pull a mark far out, and the centre too.", "Densities of states are of both spins, and are converged to about 5%, except beside narrow peaks and in dips. Those at the Fermi level are averaged over about 0.1 eV, so beside a steep edge they take in its tail.", "The rest of the states lies in shells that aren't named, such as most elements' outer s, or in no orbital, as between the atoms. Most metals' empty p shells aren't projected on, so their neighbours' counts and shares take in part of that weight.", "The d shell of Y is wide enough to take in part of the neighbours' states, so its weight in the filled states and at the Fermi level can be too high."], "values": {"filled_shells": {"Y 4d": {"electrons_per_atom": 2.4, "centre_eV": -2.19, "lower_mark_eV": -5.9, "upper_mark_eV": -0.4}, "Al 3p": {"electrons_per_atom": 2.4, "centre_eV": -2.92, "lower_mark_eV": -6.4, "upper_mark_eV": -0.8}}, "states_at_the_fermi_level_per_eV_per_atom": 0.28, "mean_states_per_eV_per_atom_in_ranges_from_the_fermi_level": {"−1.5 to 0 eV": 0.43, "−0.3 to 0 eV": 0.29, "0 to 0.3 eV": 0.34, "0 to 1.5 eV": 0.42}, "shares_at_the_fermi_level_percent": {"Al 3p": 48, "Y 4d": 35, "the rest": 18}, "states_at_the_fermi_level_per_eV_per_atom_of_its_element": {"Y 4d": 0.49, "Al 3p": 0.23}}, "structure": {"cell": {"a": 3.472, "b": 26.588, "c": 4.471}, "sites": [["Y", "4c", 0, 0.0744, 0.25], ["Mg", "4c", 0, 0.7851, 0.25], ["Al", "4c", 0, 0.3756, 0.25], ["Al", "4c", 0, 0.4752, 0.25], ["Al", "4c", 0, 0.6776, 0.25]], "relaxed_in": "r²SCAN", "starting_structure": "a calculated one from the Alexandria database"}, "ground_state": {"method": "r²SCAN", "program": "our DFT code", "energy_above_hull_meV_per_atom": 82, "magnetic_order": "none"}, "notes_on_the_results": {"notes": ["Within 1.5 eV of the Fermi level the density of states, per eV and atom and averaged over about 0.1 eV, is highest (0.55) at the upper end of that range. Within 1.5 eV of the Fermi level it is lowest (0.27) at −0.05 eV."]}, "run_times": {"this_property": ["Our DFT code, r²SCAN single point with density of states (10 atoms, 800 k-points, 5,415-point k-mesh for the density of states): 30 s on 16 vCPUs (AMD EPYC)."]}}